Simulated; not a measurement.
{"formula": "Sc4Pt5Cu", "space_group": "P4/mmm", "property": "orbital make-up of the electronic states", "method": {"name": "r²SCAN, with Löwdin's projections of the states", "program": "our DFT code", "known_error": "In our tests on 61 crystals, our DFT code and VASP agreed within 0.05 eV on a centre and 1 point on a share nine times in ten, but another choice of orbitals often changes a share by 10 to 60% of itself, and typically moves a centre by 0.1 eV, or by 0.3 for an early metal's d and 0.7 for a metal's p."}, "notes": ["Our DFT code projects the states on free atoms' orbitals, made orthogonal by Löwdin's method, and our own script averages over energy, so counts and shares are approximate.", "A shell's centre is the mean energy of the middle 80% of its filled states, over all its element's atoms, and its marks are the means around their 10% and 90% points. Its count includes its share of the bonds, so a formally empty shell has one too.", "Energies are from the Fermi level, and states are counted down to −12 eV, or −17 for Sc 3d. A shell may have gaps between its marks, so its centre is a mean and needn't be a level. Weight in a distant band can pull a mark far out, and the centre too.", "Densities of states are of both spins, and are converged to about 5%, except beside narrow peaks and in dips. Those at the Fermi level are averaged over about 0.1 eV, so beside a steep edge they take in its tail.", "The rest of the states lies in shells that aren't named, such as most elements' outer s, or in no orbital, as between the atoms. Most metals' empty p shells aren't projected on, so their neighbours' counts and shares take in part of that weight.", "The d shell of Sc is wide enough to take in part of the neighbours' states, so its weight in the filled states and at the Fermi level can be too high.", "These states are calculated without spin–orbit coupling, which would split Pt 5d."], "structure": {"cell": {"a": 3.368, "c": 14.766}, "sites": [["Sc", "2g", 0, 0, 0.1055], ["Sc", "2g", 0, 0, 0.3177], ["Pt", "1c", 0.5, 0.5, 0], ["Pt", "2h", 0.5, 0.5, 0.2065], ["Pt", "2h", 0.5, 0.5, 0.409], ["Cu", "1b", 0, 0, 0.5]], "relaxed_in": "r²SCAN", "starting_structure": "a calculated one from the Alexandria database"}, "values": {"filled_shells": {"Sc 3d": {"electrons_per_atom": 1.8, "centre_eV": -3.07, "lower_mark_eV": -5.3, "upper_mark_eV": -0.5}, "Pt 5d": {"electrons_per_atom": 9.0, "centre_eV": -3.74, "lower_mark_eV": -5.1, "upper_mark_eV": -2.0}, "Cu 3d": {"electrons_per_atom": 9.8, "centre_eV": -2.57, "lower_mark_eV": -4.4, "upper_mark_eV": -1.5}}, "states_at_the_fermi_level_per_eV_per_atom": 0.34, "mean_states_per_eV_per_atom_in_ranges_from_the_fermi_level": {"−1.5 to 0 eV": 0.43, "−0.3 to 0 eV": 0.34, "0 to 0.3 eV": 0.38, "0 to 1.5 eV": 0.72}, "shares_at_the_fermi_level_percent": {"Sc 3d": 43, "Pt 5d": 22, "Cu 3d": 1, "the rest": 34}, "states_at_the_fermi_level_per_eV_per_atom_of_its_element": {"Sc 3d": 0.37, "Pt 5d": 0.15, "Cu 3d": 0.037}}, "ground_state": {"method": "r²SCAN", "program": "our DFT code", "energy_above_hull_meV_per_atom": 29, "magnetic_order": "none"}, "notes_on_the_results": {"notes": ["Within 1.5 eV of the Fermi level the density of states, per eV and atom and averaged over about 0.1 eV, is highest (1.07) at the upper end of that range. Within 1.5 eV of the Fermi level it is lowest (0.34) at −0.15 eV."]}, "run_times": {"this_property": ["Our DFT code, r²SCAN single point with density of states (10 atoms, 363 k-points, 2,000-point k-mesh for the density of states): 18 s on 16 vCPUs (AMD EPYC)."]}}